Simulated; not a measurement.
{"formula": "Cu2CdSnS4", "space_group": "I-42m", "property": "point defect", "of": {"defect": "F on S's site"}, "method": {"name": "HSE06 supercell at one k-point, with the atoms relaxed from where r²SCAN left them after a search in PBEsol, and corrected for its size, with r²SCAN's changes of energy in a larger supercell of 128 atoms", "program": "VASP 6.6.1, with our DFT code for the band gap and the permittivities, our DFT code for the step to the valence-band top and the gap's change on relaxing, and pydefect 0.10.1 for the correction", "known_error": "Twenty donors' levels were 0.13 eV from measured ones on average, but the eight deeper than 0.1 eV were 0.3 off and the worst 1.2; those tests had no larger supercell and no relaxation in the hybrid. Any check of this hybrid's levels against measurement, here or in the notes, used r²SCAN's step from the supercell's highest filled level to the valence-band top. None was repeated with the hybrid's own step, which is used here. That step is calculated in our DFT code, and is taken to be the same in VASP."}, "notes": ["Only the nearest neighbours are listed, so longer bonds may be left out.", "The remaining notes are on the crystal's structure and ground state.", "r²SCAN puts Cu's and Ag's filled d levels too high, so such a compound's gap is typically 0.6 to 1.1 eV too narrow, and can close."], "caution": "Some of these results are doubtful; see the notes after them.", "values": {"host_band_gap_eV": 1.21, "stable_charges": [1, -1], "transition_levels": [{"charges": "+1/-1", "above_valence_band_eV": 0.93, "below_conduction_band_eV": 0.28}]}, "structure": {"cell": {"a": 5.582, "c": 10.882}, "sites": [["Cu", "4d", 0, 0.5, 0.25], ["Cd", "2a", 0, 0, 0], ["Sn", "2b", 0, 0, 0.5], ["S", "8i", 0.2416, 0.2416, 0.3603]], "relaxed_in": "r²SCAN", "starting_structure": "a calculated one from the Materials Project"}, "ground_state": {"method": "r²SCAN", "program": "our DFT code", "energy_above_hull_meV_per_atom": 6, "magnetic_order": "none"}, "notes_on_the_results": {"notes": ["Charges from +1 to −1 were calculated, in a supercell of 48 atoms whose images lie 10.4 Å apart. There, at one mean-value k-point, away from Γ, VASP relaxed eleven defect structures with PBEsol, and then, with r²SCAN, the best at each charge that the defect held. A relaxation stops, often at its first step in the second functional, once it is predicted to gain under 4 meV more in the first or 8 meV in the second, and that gain is counted. One that runs out of steps may have up to 50 meV left. The size correction (after Kumagai and Oba) uses a static permittivity of 11.6 to 11.7 by axis, from our DFT code's perturbation theory with r²SCAN. That functional gives this crystal a direct gap of only 0.29 eV, so the permittivity is a rough one, from a coarse k-mesh that avoids the points of high symmetry.", "VASP then relaxed the perfect cell and four of the defect's structures in HSE06, on the same lattice. The perfect cell's atoms moved by up to 0.04 Å, which gained 0.15 eV, and the defect's structures were given the same moves beforehand. The valence-band top is the perfect cell's highest level, moved by HSE06's own step from its k-point to the true top. The gap of 1.21 eV is HSE06's by our DFT code on r²SCAN's structure, plus the 0.14 eV by which relaxing widened it in the crystal's own cell. These values leave out spin–orbit coupling, which narrows the ground state's gap by 0.03 eV. The step from the perfect cell's highest filled level to the valence-band top is 0.17 eV, by two HSE06 runs in our DFT code: the relaxed perfect supercell at its one k-point, and the crystal's own cell on a k-mesh, with its atoms given that part of the supercell's moves which keeps the crystal's symmetry. Having only one k-point shifts that level, usually downwards through the exact exchange, and counting the step from it cancels that error.", "With r²SCAN, VASP also relaxed the states that are stable or nearly so in a larger supercell, of 128 atoms whose images lie 15.6 Å apart, and corrected them likewise. That changed their energies by +0.02 eV at +1, −0.07 eV at 0 and 0.00 eV at −1. HSE06 wasn't run in that cell, and its energies at those charges are given the same changes.", "As the Fermi level rises through the gap, the defect's charge goes from +1 to −1. (+1/−1) lies 0.93 eV above the valence-band top and 0.28 eV below the conduction-band bottom. It takes more than one electron at once (negative U), and there the charge 0 lies 0.23 eV higher.", "Counting from the valence-band top, the study from r²SCAN's energies, in HSE06's gap of 1.07 eV on r²SCAN's structure, has (+1/−1) at 0.84 eV.", "At a charge of +1, it has 1 Sn at 2.02 Å and 1 Cd at 2.37 Å, where S had 2 Cu at 2.33 Å, 1 Sn at 2.41 Å and 1 Cd at 2.53 Å (of which 2 Cu are now 3.40 Å away), and lies 0.8 Å off the site. At a charge of −1, it has 1 Cd at 2.21 Å and 2 Cu at 2.30 to 2.34 Å, where S had 2 Cu at 2.33 Å, 1 Sn at 2.41 Å and 1 Cd at 2.53 Å (of which 1 Sn is now 2.92 Å away), and lies 0.9 Å off the site.", "The defect's own relaxation in HSE06 gained 0.03 eV at +1, 0.03 eV at 0 and 0.04 eV at −1.", "The following capture's numbers are only for information, and aren't settled, since one of its two states isn't counted as stable. At a charge of −1 the defect can capture a hole from the valence-band top, which frees 0.70 eV. The atoms then move, and give 0.42 eV to phonons, so the emission peaks at 0.28 eV. Of that relaxation, 0.04 eV is the correction for the cell's size, mostly for the ions' polarisation beyond it. The motion and its forces are only those within the cell. By the forces that set off that motion, the phonons' mean energy is 13 meV, and so the Huang–Rhys factor is 32. That makes the band 0.17 eV wide at half its height in the cold, and 0.35 eV at 300 K. The two states' parabolas cross 0.05 eV up, which is the classical barrier to capture without light. Any error in HSE06's gap passes into these energies. This capture is at the level (0/−1), 0.70 eV above the valence-band top and 0.51 eV below the conduction-band bottom. That isn't among the levels above, since the state at a charge of 0 misses being stable by 0.23 eV where it comes nearest. In that state, with one unpaired electron and 62% of the atoms' spin on one Sn and two S, it has 1 Cd at 2.20 Å and 1 Sn at 2.25 Å, where S had 2 Cu at 2.33 Å, 1 Sn at 2.41 Å and 1 Cd at 2.53 Å (of which 2 Cu are now 2.86 to 3.21 Å away), and lies 0.5 Å off the site."]}, "run_times": {"this_property": ["Our DFT code, HSE06 single point with band energies (8 atoms, 5×5×5 k-mesh, bands at 2 k-points): 56 s on 16 vCPUs (AMD EPYC).", "Our DFT code, r²SCAN single point with band energies (8 atoms, 147 k-points, bands at 4 k-points): 10 s on 4 vCPUs (AMD EPYC).", "Our DFT code, r²SCAN DFPT permittivity and Born charges with their ground state (8 atoms, 75 k-points): 9.0 min on 4 vCPUs (AMD EPYC).", "Our DFT code, r²SCAN DFPT Γ-point phonons with their ground state (8 atoms, 75 k-points): 8.0 min on 16 vCPUs (AMD EPYC).", "pydefect, finite-size charge corrections, 19 runs: 2 to 4 s each on 4 vCPUs, summing to 51 s.", "Our DFT code, HSE06 single point of the perfect supercell for the step to the valence-band top (48 atoms, 1 k-point): 9 s on 16 vCPUs (Intel Xeon).", "Our DFT code, HSE06 single point with band edges, on the relaxed atoms, for the step to the valence-band top (8 atoms, 125 k-points): 11 s on 16 vCPUs (Intel Xeon).", "Our DFT code, HSE06 single point with band edges for the step to the valence-band top (8 atoms, 125 k-points): 28 s on 16 vCPUs (Intel Xeon).", "Its runs, timed or not, include those on the perfect crystal, and the semilocal search for the defect's structures."]}}